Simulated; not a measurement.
{"formula": "In2AsP", "space_group": "R3m", "property": "point defect", "of": {"defect": "Mg on In's site", "site": ["In", "3a", 0, 0, 0.4955]}, "method": {"name": "r²SCAN+rVV10 supercell at one k-point, searched from several starting structures in PBEsol, corrected for its size, and set against HSE06's band edges", "program": "VASP 6.6.1, with our DFT code for the band edges and the permittivity, and pydefect 0.10.1 for the correction", "known_error": "Twenty-four acceptors' levels were 0.26 eV from measured ones on average, and mostly too deep; formation energies were 0.5 eV off for Schottky and Frenkel pairs, nearly all in halides, and a like calculation of neutral oxygen vacancies was 0.8 eV off."}, "notes": ["Only the nearest neighbours are listed, so longer bonds may be left out."], "caution": "Some of these results are doubtful; see the notes after them.", "structure": {"cell": {"a": 4.23, "c": 20.728}, "sites": [["In", "3a", 0, 0, 0], ["In", "3a", 0, 0, 0.4955], ["As", "3a", 0, 0, 0.6224], ["P", "3a", 0, 0, 0.1231]], "relaxed_in": "r²SCAN+rVV10", "starting_structure": "a calculated one from the Alexandria database"}, "values": {"host_band_gap_eV": 0.83, "stable_charges": [0, -1], "transition_levels": [{"charges": "0/-1", "above_valence_band_eV": 0.02, "below_conduction_band_eV": 0.81, "kind": "shallow acceptor"}], "formation_energy_with_fermi_level_at_valence_band_top_eV": {"0": 0.92, "-1": 0.94}, "formation_energy_with_fermi_level_in_mid_gap_eV": 0.53, "growth_for_these_energies": {"favours_the_defect": "most", "chemical_potentials_from_elements_at_0_K_eV": {"Mg": -1.23, "In": -0.51}, "in_equilibrium_with": ["the phases into which the crystal would decompose, in its place", "solid InAs from the Materials Project", "solid Mg₃P₂ from the Materials Project", "solid MgP₄ from the Materials Project"]}}, "ground_state": {"method": "r²SCAN+rVV10", "program": "our DFT code", "energy_above_hull_meV_per_atom": 6, "magnetic_order": "none"}, "notes_on_the_results": {"notes": ["Charges from +1 to −1 were calculated, in a supercell of 48 atoms whose images lie 11.2 Å apart. There, at one mean-value k-point, away from Γ, VASP relaxed nine defect structures with PBEsol, and then, with r²SCAN+rVV10, the best at each charge that the defect held. A relaxation stops, often at its first step in the second functional, once it is predicted to gain under 4 meV more in the first or 8 meV in the second, and that gain is counted. One that runs out of steps may have up to 50 meV left. The size correction (after Kumagai and Oba) uses a static permittivity of 13.9 to 14.0 by axis. Across a direct gap of only 0.54 eV that permittivity may be too large, and so the correction too small. Of two sites it is on the one that is lowest at a charge of −1, by 0.13 eV in PBEsol. Its other charges were started only there, and on another site its levels may differ.", "Aligned by the mean electrostatic potential, HSE06's valence-band top lies 0.18 eV below r²SCAN+rVV10's, and its conduction-band bottom 0.14 eV above r²SCAN+rVV10's, whose gap is 0.51 eV with the supercell's settings. Unless it is said below, a deep level stays put while those edges move, so its depth changes by that edge's shift.", "The level (0/−1) is shallow: no deeper state of its hole was found by a search that began in PBEsol, and a hydrogen-like model with a calculated band mass of 0.33 free-electron masses binds it by roughly 0.023 eV.", "At a charge of −1, it has 3 P at 2.52 Å and 1 As at 2.58 Å, where In had 3 P at 2.57 Å and 1 As at 2.63 Å.", "These energies put the crystal 6 meV per atom above its competing phases of other formulas, which is within the functional's error, so it is taken as level with them, which narrows the chemical potentials' range or fixes them.", "With the Fermi level at the valence-band top, the formation energy is 2.39 eV at a charge of +1. By these runs that charge is never stable, and in a larger cell the defect may not keep it.", "Another form of this crystal is 4 meV per atom lower, so this one may be unstable to a distortion that this supercell can't hold.", "The remaining notes are on the crystal's structure and ground state.", "At its size, the gap in r²SCAN+rVV10 is typically 20 to 40% too narrow, by our tests, and can be under half the real one."]}, "run_times": {"this_property": ["Our DFT code, r²SCAN single point, 2 runs (4 atoms): 6 s (108 k-points) and 7 s (392 k-points) on 4 vCPUs (AMD EPYC).", "Our DFT code, r²SCAN single point with band energies, 5 runs (4 atoms): from 6 s (242 k-points, bands at 19 k-points) to 13 s (242 k-points, bands at 150 k-points) on 4 vCPUs (AMD EPYC), summing to 38 s.", "Our DFT code, HSE06 single point with band energies (4 atoms, 196 k-points, bands at 2 k-points): 26 s on 16 vCPUs (AMD EPYC).", "Our DFT code, r²SCAN DFPT Γ-point phonons, permittivity and Born charges with their ground state (4 atoms, 392 k-points, further k-points of its own for the field's response): 47 s on 16 vCPUs (AMD EPYC).", "pydefect, finite-size charge corrections, 8 runs: 2 to 3 s each on 4 vCPUs (AMD EPYC), summing to 19 s.", "Its runs, timed or not, include those on the perfect crystal, and any on an element, but not those behind its hull of competing phases."]}}